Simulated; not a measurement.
{"formula": "MgW2O6", "space_group": "Pmn2_1", "property": "Bader charges", "method": {"name": "r²SCAN+U (U = 3 eV on W), with Bader's analysis of the density", "program": "our DFT code", "known_error": "In our tests on over 100 crystals, our DFT code's and VASP's mean charges of an element differed by 0.01 e in the median, and by about 0.3 e at most, in perchlorates, where our DFT code's match a calculation with all the electrons."}, "notes": ["Sites are numbered by element in the order of the structure's list, and are given only where an element's atoms differ by 0.05 e or more.", "A Bader charge is not an oxidation state: in a salt it's usually smaller, and in an alloy it also counts how the atoms share the space.", "Our own script averages the atoms' charges, and gives any maximum of the density on a bond between two like atoms of a non-metal or metalloid to those atoms.", "The values leave out spin–orbit coupling.", "The remaining notes are on the crystal's structure and ground state.", "The gap in r²SCAN+U may be too narrow, but a U on Mo or W can also open a gap in a crystal that is really a metal.", "The magnetic orders were compared without spin–orbit coupling, which is strong on W, and can change which is lowest.", "r²SCAN+U can choose the wrong magnetic order, or give one to a crystal that really has none.", "A U can give moments to a compound with one d electron that really has none, as it does the metal SrVO₃, and VO₂, whose ions really pair."], "caution": "The crystal's structure or ground state is in some doubt; see the notes after the results.", "structure": {"cell": {"a": 7.517, "b": 5.439, "c": 5.093}, "sites": [["Mg", "2a", 0, 0.1779, 0], ["W", "4b", 0.2463, 0.7412, 0.0185], ["O", "2a", 0, 0.2707, 0.387], ["O", "2a", 0, 0.7946, 0.1304], ["O", "4b", 0.1824, 0.4463, 0.8584], ["O", "4b", 0.1914, 0.9839, 0.7499]], "relaxed_in": "r²SCAN+U (U = 3 eV on W)", "starting_structure": "a calculated one from the Alexandria database"}, "values": {"mean_charges_e": {"Mg": 1.77, "W": 2.91, "O": -1.26}, "charges_of_unlike_sites_e": {"O1": -1.32, "O2": -1.24, "O3": -1.25, "O4": -1.26}, "mean_basin_volumes_Å3": {"Mg": 4.8, "W": 9.8, "O": 13.3}}, "ground_state": {"method": "r²SCAN+U", "program": "our DFT code", "energy_above_hull_meV_per_atom": 133, "magnetic_order": "antiferromagnetic"}, "notes_on_the_results": {"notes": ["The remaining notes are on the crystal's structure and ground state.", "One compound that might be among its lowest competing phases, W₈O₂₁ (from the Materials Project, space group Pbam, with 116 atoms in its primitive cell), went uncalculated, so the energy above the hull may be too low.", "Against the structure on which the magnetic orders were first compared, the lowest one's relaxation strains the crystal by up to 1.4% and shifts atoms by up to 0.07 Å."]}, "run_times": {"this_property": ["Our DFT code, r²SCAN+U single point with Bader charges (18 atoms, 200 k-points, spin-polarised): 53 s on 16 vCPUs (AMD EPYC)."]}}